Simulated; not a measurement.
{"fragment": "CH2CHCO", "formula": "C3H3O", "face": "Ru(0001)", "about": "Part of a network of reactions for the thermal atomic layer deposition of Ru on itself. The slab was cut from the crystal at rev-vdW-DF2's lattice (a = 2.711, c = 4.276 Å), and is 6.4 Å thick, with its lowest 50% of atoms held. In rev-vdW-DF2's tests of this slab with Cl, CO and an adatom, a finer k-mesh than the energies' moved an energy of adsorption by up to 0.01 eV (0.5%), a wider cell (where the site was the same) by 0.01 eV (0.6%), and more held layers by 0.07 eV (3.3%), where the percentages are of those energies' mean size.", "method": "Plane-wave PAW DFT. rev-vdW-DF2 made the structures and vibrations, from starts that learned potentials proposed, and r²SCAN+rVV10, optB88-vdW and RPBE are single points on those structures. optB88-vdW is close kin to rev-vdW-DF2, so their agreement shows little, and RPBE has no dispersion, so it binds large fragments too weakly. A star marks what is adsorbed. Each fragment is alone in its cell on a clean face, where a film that grows is crowded and rough. Energies are electronic, with no zero-point energy unless they say so. The slab is Ru64, with its lowest 32 atoms held, in a cell of 1.02 nm² by 22.5 Å, with a dipole correction. Its k-mesh is 2×2 shifted for structures and 3×3 shifted for energies, which are extrapolated from a Gaussian smearing of 0.2 eV. Each energy had a search for lower electronic states. rev-vdW-DF2's also tested for a magnet, and the other methods have spin only where it found one. Free molecules and solids were relaxed in rev-vdW-DF2 too, in cells and meshes of their own, and each method has one cutoff for them and the slab. Atoms count as bonded within 1.22 times the sum of their covalent radii plus 0.1 Å, and hollows of different stacking aren't told apart. Wavenumbers are with the slab held still, so by the reduced mass the stretch of a bond to one of its atoms is too low, by up to about half where that atom is much the lighter.", "search": "The learned potential PET-MAD relaxed 112 starts, which were made by docking it at random sites. It then tried 64 changes to the lowest. Another learned potential relaxed 144 more starts. DFT relaxed 4 of the proposed structures.", "known_errors": ["Against 9 binding energies of H, O and small molecules on Ru, Rh and Ir, derived from measurements, the mean absolute error was 0.33 eV (29% of the mean size) in rev-vdW-DF2, 0.49 (43%) in r²SCAN+rVV10, 0.33 (29%) in optB88-vdW and 0.29 (25%) in RPBE. In rev-vdW-DF2, all of them were too strong. RPBE's error is mostly that of NH₃ and two alkanes, which it binds too weakly or not at all. In rev-vdW-DF2, 7 differences between them of over 0.2 eV (0.61 on average) were 25% off, and 100% had the right sign. So rev-vdW-DF2 missed our pass mark (0.2 eV and 25%, with differences under 50% off and 85% right in sign). Trends between faces are barely tested. No measured case had a halogen, a precursor or a large ligand, or was on Mo or a compound.", "A random 75 early fragments were searched again, about three times as hard and from another seed. In rev-vdW-DF2 that found a state over 0.1 eV lower (3% of a mean formation energy) in 6 of them, by at most 0.8 eV. The larger ones among them had had about 50 to 65 starts on PET-MAD, where later ones have 112."], "formation_energy_eV": {"reaction": "3 CH4(g) + H2O(g) → CH2CHCO* + 5.5 H2(g)", "rev-vdW-DF2": 2.42, "r²SCAN+rVV10": 2.61, "optB88-vdW": 2.52, "RPBE": 3.97, "range": "1.55 eV, 54% of their mean size (0.19 eV without RPBE)", "signs": "agree"}, "in_rev-vdW-DF2": {"bonded": "C to 2 Ru; H to 1 Ru; C to 1 Ru; C to 3 Ru; O to 1 Ru", "bonds_to_the_slab_Å": {"C1–Ru(s)": [2.28, 2.29], "H3–Ru(s)": [1.93], "C4–Ru(s)": [2.17], "C6–Ru(s)": [2.08, 2.37, 2.38], "O7–Ru(s)": [2.08]}, "own_bonds_Å": {"C1–H2": 1.1, "C1–H3": 1.16, "C1–C4": 1.45, "C4–H5": 1.09, "C4–C6": 1.45, "C6–O7": 1.31}, "bader_charge_e": -0.8, "bader_charges_e": {"C1": -0.26, "H2": 0.05, "H3": 0.03, "C4": -0.1, "H5": 0.07, "C6": 0.42, "O7": -1.02}, "work_function_eV": {"clean": 5.3, "with_it": 4.96}, "d_band_centre_of_the_bonded_atoms_when_clean_eV": -1.46, "largest_move_of_a_slab_atom_Å": 0.1, "wavenumbers_cm-1": "128 187 195 311 352 372 452 493 554 687 811 938 1078 1087 1132 1209 1308 1346 2332 2935 3050", "poses_and_their_eV_above_it_on_the_structures_mesh": [["C to 2 Ru; H to 1 Ru; C to 1 Ru; C to 3 Ru; O to 1 Ru", 0.0], ["C to 2 Ru; H to 1 Ru; C to 1 Ru; C to 3 Ru; O to 1 Ru", 0.02], ["C to 1 Ru (×2); C to 3 Ru; O to 1 Ru", 0.3]], "structure_Å": "C1 0.00 0.00 1.81; H2 -0.83 -0.52 2.32; H3 0.96 -0.64 1.93; C4 0.19 1.38 2.19; H5 -0.46 1.87 2.93; C6 1.31 2.13 1.65; O7 1.47 3.38 2.02; Ru(s) 1.08 -0.92 0.02; Ru(s) -0.33 1.45 0.09; Ru(s) 2.46 1.45 0.07; Ru(s) 1.09 3.85 0.02"}, "doubts": ["Some of these results are doubtful; see the notes after them."], "notes_on_the_results": {"doubts": ["In DFT 1 of its 4 starts didn't stay whole, and the lowest of those became CH2CH* + CO*, so this minimum may be a high and short-lived one, whose energy is no guide to how strongly the face binds it."]}, "run_times": ["a search for a fragment's poses with the learned potential PET-MAD (71 atoms): 357 s on 16 vCPUs (AMD EPYC).", "relaxations with a learned potential, and not DFT (71 atoms): 20 s on one shared H100.", "rev-vdW-DF2 relaxation of a slab, 5 runs (64 to 71 atoms): 29 to 139 s each on 16 vCPUs (AMD EPYC).", "rev-vdW-DF2 single point on a slab, with a search for lower electronic states, 3 runs (64 to 71 atoms): 16 to 836 s each on 16 vCPUs (AMD EPYC, Intel Xeon).", "r²SCAN+rVV10 single point on a slab, with a search for lower electronic states, 2 runs (64 to 71 atoms): 130 to 376 s each on 16 vCPUs (AMD EPYC, Intel Xeon).", "optB88-vdW single point on a slab, with a search for lower electronic states, 2 runs (64 to 71 atoms): 32 to 54 s each on 16 vCPUs (AMD EPYC).", "RPBE single point on a slab, with a search for lower electronic states, 2 runs (64 to 71 atoms): 24 to 43 s each on 16 vCPUs (AMD EPYC).", "rev-vdW-DF2 force constants of an adsorbate by finite differences in the DFT code, 2 runs (71 atoms): 359 to 362 s each on 16 vCPUs (AMD EPYC, Intel Xeon)."]}